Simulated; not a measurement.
{"formula": "La3TaO7", "space_group": "Cmcm", "property": "surface energy and band edges", "of": {"face": "(0 0 1)", "terminations": ["2 O, with LaTa at 0.21 Å beneath it as cut", "La2O3, with 2 O at 1.75 Å beneath it as cut"]}, "method": {"name": "r²SCAN on a slab, with HSE06 for the band edges that are marked so", "program": "dft", "known_error": "In our tests on ten faces, ionisation energies were on average 0.4 eV off in HSE06 and 0.8 in r²SCAN, and up to 1.1 and 1.7 too low (MgO), and seven faces' affinities 0.3 and 0.4 eV off on average, and up to 0.9 and 1.2; the surface energy is untested."}, "notes": ["The band edges are the crystal's own, and leave out the face's states in the gap, which either side may hold.", "The cut breaks 14.0 La–O (2.42 to 2.52 Å) and 2.3 Ta–O (2.03 Å) bonds per nm², for the two new faces together.", "The slab's two sides differ, so its energy and stress are their means, and any pair of numbers is in the order of the terminations.", "The slab is bare and stoichiometric. A learned potential (PET-OMat) chose its cut and starting positions, from which r²SCAN relaxed it, with its middle held. A reconstruction may have been missed.", "The values leave out spin–orbit coupling.", "The remaining notes are on the crystal's structure and ground state.", "A crystal with this formula and space group has been made, but this one began from another, predicted structure, and needn't have the same arrangement of atoms.", "In a wide-gap oxide of Ti, V, Nb, Ta, Mo or W, the gap in r²SCAN is typically 0 to 15% below the measured edge of absorption, by our tests."], "caution": "Some of these results are doubtful; see the notes after them.", "values": {"mean_surface_energy_J_per_m2": 1.06, "ionisation_energy_eV": [6.01, 4.22], "electron_affinity_eV": [1.85, 0.06], "ionisation_energy_hse06_eV": [6.66, 4.84], "electron_affinity_hse06_eV": [1.44, -0.38], "filled_surface_states_above_valence_top_eV": 0.12, "mean_tensile_surface_stress_averaged_over_directions_N_per_m": 0.1, "outer_atoms_move_out_from_slab_middle_A": [{"O": {"least": -0.21, "greatest": 0.34}}, {"La": -0.17, "O": -0.1}]}, "structure": {"cell": {"a": 7.731, "b": 11.073, "c": 7.825}, "sites": [["La", "4a", 0, 0, 0], ["La", "8g", 0.2345, 0.2661, 0.25], ["Ta", "4b", 0, 0.5, 0], ["O", "4c", 0, 0.1333, 0.25], ["O", "4c", 0, 0.4513, 0.25], ["O", "4c", 0, 0.8715, 0.25], ["O", "16h", 0.1884, 0.3789, 0.5264]], "relaxed_in": "r²SCAN", "starting_structure": "a guess, made by putting other elements into another crystal's structure, and relaxing or resizing it with learned potentials", "slab": {"atoms": 66, "thickness_A": 23.5, "surface_cell": {"a": 6.75, "b": 6.75, "gamma": 110.2}}}, "ground_state": {"method": "r²SCAN", "program": "dft", "energy_above_hull_meV_per_atom": 6, "magnetic_order": "none"}, "notes_on_the_results": {"notes": ["Relaxing moves O atoms by up to 1.7 Å, so the values are of a face that has rearranged, and may no longer end as it was cut.", "The slab's lowest empty level lies 0.6 eV below the crystal's conduction band. It isn't counted as a state of the face, since it is bound by under 0.7 eV, if at all, and so probably spreads into the vacuum.", "The remaining notes are on the crystal's structure and ground state.", "The crystal lies 6 meV per atom above another structure of this formula, one from the Materials Project in space group Cmcm too but with its atoms arranged differently."]}, "run_times": {"this_property": ["The learned potential PET-OMat, first guess at the structure, which DFT may not use (22 atoms): 11 s on 4 vCPUs (AMD EPYC).", "The learned potential PET-OMat, screening and relaxations of candidate slabs, 3 runs (at most 128 atoms): from 3.6 min (1 face) to 14 min (13 faces) on 16 vCPUs (AMD EPYC), summing to 23 min.", "r²SCAN relaxation in a fixed cell, 6 runs (cell with vacuum): from 35 s (44 atoms, 9 k-points, 7 steps) to 1.8 min (132 atoms, 6 k-points, 7 steps) on 16 vCPUs (AMD EPYC), summing to 6.5 min.", "r²SCAN single point, 10 runs (cell with vacuum): from 14 s (44 atoms, 4 k-points) to 59 s (132 atoms, 6 k-points) on 16 vCPUs (AMD EPYC), summing to 5.3 min.", "r²SCAN single point, 4 runs: from 14 s (22 atoms, 36 k-points) to 34 s (44 atoms, 4 k-points, cell with vacuum) on 4 vCPUs (AMD EPYC), summing to 82 s.", "r²SCAN single point with band energies, 3 runs (cell with vacuum): from 76 s (66 atoms, 9 k-points, bands at 20 k-points) to 2.3 min (132 atoms, 6 k-points, bands at 14 k-points) on 16 vCPUs (AMD EPYC), summing to 5.2 min.", "r²SCAN single point with band energies (22 atoms, 3×3×3 k-mesh, bands at 1 k-point): 10 s on 4 vCPUs (AMD EPYC).", "HSE06 single point with band energies (22 atoms, 3×3×3 k-mesh, bands at 5 k-points): 26 s on 16 vCPUs (AMD EPYC).", "HSE06 single point, 3 runs (cell with vacuum): from 48 s (44 atoms, 4 k-points) to 98 s (88 atoms, 2 k-points) on 16 vCPUs (AMD EPYC), summing to 3.2 min.", "Together these used 12 vCPU-hours.", "These runs were for 3 cuts of its faces together."]}}